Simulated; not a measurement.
{"formula": "Ca2B2O5", "space_group": "P2_12_12_1", "property": "infrared spectrum", "method": {"name": "r²SCAN, from the harmonic vibrations at Γ and the Born charges", "program": "dft", "known_error": "In our tests of r²SCAN on 200 measured infrared and Raman lines of 41 crystals, half of the frequencies were within 1.6% and nine in ten within 7%, soft ones worst, but no intensity was compared with a measurement."}, "notes": ["By symmetry, the optical modes are 27A, seen in Raman spectra alone; and 26B1 + 26B2 + 26B3, seen in both Raman and infrared spectra.", "Only a few kinds of bond are examined in naming a mode's motion, so it may also stretch others.", "The lines are at their harmonic, transverse frequencies. Stability away from Γ wasn't calculated. Intensities are areas, averaged over directions and for a mole of the formula as it's written. A relative one has the largest as 100, and is null where symmetry forbids the line. Brackets give the direction of the field that is absorbed. Only the main shares of the kinetic energy are given.", "The remaining notes are on the crystal's structure and ground state.", "The gap in r²SCAN is typically 20 to 30% too narrow, by our tests."], "structure": {"cell": {"a": 3.545, "b": 6.342, "c": 19.217}, "sites": [["Ca", "4a", 0.2045, 0.1988, 0.2893], ["Ca", "4a", 0.2027, 0.058, 0.5619], ["B", "4a", 0.1439, 0.4984, 0.5825], ["B", "4a", 0.1845, 0.2841, 0.8437], ["O", "4a", 0.0019, 0.2019, 0.9039], ["O", "4a", 0.1879, 0.5154, 0.3523], ["O", "4a", 0.2007, 0.4422, 0.5153], ["O", "4a", 0.2072, 0.3596, 0.635], ["O", "4a", 0.2094, 0.1745, 0.7832]], "relaxed_in": "r²SCAN", "starting_structure": "a measured one from the Crystallography Open Database"}, "values": {"infrared_active_lines": 78, "strongest_line_cm-1": 1360, "its_intensity_km_per_mol": 1579, "total_intensity_km_per_mol": 6871, "highest_polar_longitudinal_frequency_cm-1": 1481, "lines": [{"frequency_cm-1": 52, "symmetry": "B1 (∥ c)", "relative_intensity": 0, "raman_active": true, "kinetic_energy": "O 47%, Ca 44%"}, {"frequency_cm-1": 60, "symmetry": "A", "relative_intensity": null, "raman_active": true, "kinetic_energy": "Ca 51%, O 41%"}, {"frequency_cm-1": 70, "symmetry": "A", "relative_intensity": null, "raman_active": true, "kinetic_energy": "O 46%, Ca 44%"}, {"frequency_cm-1": 73, "symmetry": "B1 (∥ c)", "relative_intensity": 0, "raman_active": true, "kinetic_energy": "O 47%, Ca 40%", "motion": "shifts B₂O₅ groups"}, {"frequency_cm-1": 92, "symmetry": "B3 (∥ a)", "relative_intensity": 0, "raman_active": true, "kinetic_energy": "O 52%, Ca 37%"}, {"frequency_cm-1": 109, "symmetry": "B2 (∥ b)", "relative_intensity": 0, "raman_active": true, "kinetic_energy": "O 50%, Ca 47%"}, {"frequency_cm-1": 109, "symmetry": "B3 (∥ a)", "relative_intensity": 0, "raman_active": true, "kinetic_energy": "Ca 59%, O 40%"}, {"frequency_cm-1": 115, "symmetry": "B2 (∥ b)", "relative_intensity": 0, "raman_active": true, "kinetic_energy": "Ca 53%, O 39%"}, {"frequency_cm-1": 128, "symmetry": "A", "relative_intensity": null, "raman_active": true, "kinetic_energy": "Ca 61%, O 36%"}, {"frequency_cm-1": 136, "symmetry": "B3 (∥ a)", "relative_intensity": 0, "raman_active": true, "kinetic_energy": "O 53%, Ca 34%"}, {"frequency_cm-1": 143, "symmetry": "B2 (∥ b)", "relative_intensity": 0, "raman_active": true, "kinetic_energy": "Ca 67%, O 28%"}, {"frequency_cm-1": 143, "symmetry": "B1 (∥ c)", "relative_intensity": 0, "raman_active": true, "kinetic_energy": "Ca 62%, O 35%"}, {"frequency_cm-1": 149, "symmetry": "B2 (∥ b)", "relative_intensity": 0, "raman_active": true, "kinetic_energy": "O 74%"}, {"frequency_cm-1": 153, "symmetry": "A", "relative_intensity": null, "raman_active": true, "kinetic_energy": "Ca 52%, O 43%"}, {"frequency_cm-1": 158, "symmetry": "A", "relative_intensity": null, "raman_active": true, "kinetic_energy": "O 71%, Ca 22%"}, {"frequency_cm-1": 160, "symmetry": "B1 (∥ c)", "relative_intensity": 0, "raman_active": true, "kinetic_energy": "O 82%"}, {"frequency_cm-1": 165, "symmetry": "B3 (∥ a)", "relative_intensity": 0, "raman_active": true, "kinetic_energy": "O 75%, Ca 19%"}, {"frequency_cm-1": 172, "symmetry": "B2 (∥ b)", "relative_intensity": 2, "raman_active": true, "kinetic_energy": "Ca 59%, O 36%"}, {"frequency_cm-1": 179, "symmetry": "B3 (∥ a)", "relative_intensity": 2, "raman_active": true, "kinetic_energy": "O 54%, Ca 39%"}, {"frequency_cm-1": 179, "symmetry": "B1 (∥ c)", "relative_intensity": 1, "raman_active": true, "kinetic_energy": "O 69%, Ca 23%", "motion": "turns B₂O₅ groups"}, {"frequency_cm-1": 182, "symmetry": "B2 (∥ b)", "relative_intensity": 1, "raman_active": true, "kinetic_energy": "Ca 52%, O 41%"}, {"frequency_cm-1": 187, "symmetry": "A", "relative_intensity": null, "raman_active": true, "kinetic_energy": "Ca 63%, O 35%"}, {"frequency_cm-1": 206, "symmetry": "A", "relative_intensity": null, "raman_active": true, "kinetic_energy": "Ca 51%, O 40%"}, {"frequency_cm-1": 213, "symmetry": "A", "relative_intensity": null, "raman_active": true, "kinetic_energy": "O 62%, Ca 27%"}, {"frequency_cm-1": 218, "symmetry": "B3 (∥ a)", "relative_intensity": 5, "raman_active": true, "kinetic_energy": "O 66%, Ca 26%"}, {"frequency_cm-1": 218, "symmetry": "B1 (∥ c)", "relative_intensity": 2, "raman_active": true, "kinetic_energy": "Ca 71%, O 26%"}, {"frequency_cm-1": 221, "symmetry": "B3 (∥ a)", "relative_intensity": 0, "raman_active": true, "kinetic_energy": "Ca 66%, O 29%"}, {"frequency_cm-1": 234, "symmetry": "B2 (∥ b)", "relative_intensity": 2, "raman_active": true, "kinetic_energy": "O 79%", "motion": "turns B₂O₅ groups"}, {"frequency_cm-1": 240, "symmetry": "A", "relative_intensity": null, "raman_active": true, "kinetic_energy": "O 83%", "motion": "turns B₂O₅ groups"}, {"frequency_cm-1": 242, "symmetry": "B2 (∥ b)", "relative_intensity": 0, "raman_active": true, "kinetic_energy": "Ca 62%, O 35%"}, {"frequency_cm-1": 245, "symmetry": "B1 (∥ c)", "relative_intensity": 0, "raman_active": true, "kinetic_energy": "O 61%, Ca 31%"}, {"frequency_cm-1": 254, "symmetry": "B1 (∥ c)", "relative_intensity": 3, "raman_active": true, "kinetic_energy": "O 70%, Ca 25%"}, {"frequency_cm-1": 255, "symmetry": "B2 (∥ b)", "relative_intensity": 0, "raman_active": true, "kinetic_energy": "O 93%", "motion": "turns B₂O₅ groups"}, {"frequency_cm-1": 258, "symmetry": "B3 (∥ a)", "relative_intensity": 2, "raman_active": true, "kinetic_energy": "O 79%, Ca 17%", "motion": "bends B₂O₅ groups"}, {"frequency_cm-1": 261, "symmetry": "B1 (∥ c)", "relative_intensity": 0, "raman_active": true, "kinetic_energy": "O 56%, Ca 42%"}, {"frequency_cm-1": 266, "symmetry": "A", "relative_intensity": null, "raman_active": true, "kinetic_energy": "Ca 48%, O 47%"}, {"frequency_cm-1": 267, "symmetry": "B3 (∥ a)", "relative_intensity": 1, "raman_active": true, "kinetic_energy": "Ca 48%, O 47%"}, {"frequency_cm-1": 276, "symmetry": "A", "relative_intensity": null, "raman_active": true, "kinetic_energy": "O 70%, B 18%", "motion": "shifts B₂O₅ groups"}, {"frequency_cm-1": 279, "symmetry": "B1 (∥ c)", "relative_intensity": 5, "raman_active": true, "kinetic_energy": "O 52%, Ca 45%"}, {"frequency_cm-1": 280, "symmetry": "B2 (∥ b)", "relative_intensity": 28, "raman_active": true, "kinetic_energy": "Ca 49%, O 45%"}, {"frequency_cm-1": 287, "symmetry": "B3 (∥ a)", "relative_intensity": 2, "raman_active": true, "kinetic_energy": "Ca 58%, O 39%"}, {"frequency_cm-1": 290, "symmetry": "B1 (∥ c)", "relative_intensity": 13, "raman_active": true, "kinetic_energy": "Ca 50%, O 46%"}, {"frequency_cm-1": 291, "symmetry": "A", "relative_intensity": null, "raman_active": true, "kinetic_energy": "Ca 56%, O 41%"}, {"frequency_cm-1": 291, "symmetry": "B2 (∥ b)", "relative_intensity": 0, "raman_active": true, "kinetic_energy": "O 63%, Ca 26%"}, {"frequency_cm-1": 294, "symmetry": "B3 (∥ a)", "relative_intensity": 9, "raman_active": true, "kinetic_energy": "O 57%, Ca 38%"}, {"frequency_cm-1": 297, "symmetry": "B1 (∥ c)", "relative_intensity": 3, "raman_active": true, "kinetic_energy": "O 57%, Ca 35%"}, {"frequency_cm-1": 297, "symmetry": "A", "relative_intensity": null, "raman_active": true, "kinetic_energy": "O 61%, Ca 31%"}, {"frequency_cm-1": 300, "symmetry": "B3 (∥ a)", "relative_intensity": 11, "raman_active": true, "kinetic_energy": "O 61%, Ca 35%"}, {"frequency_cm-1": 302, "symmetry": "A", "relative_intensity": null, "raman_active": true, "kinetic_energy": "O 63%, Ca 34%"}, {"frequency_cm-1": 304, "symmetry": "B2 (∥ b)", "relative_intensity": 2, "raman_active": true, "kinetic_energy": "O 65%, Ca 34%"}, {"frequency_cm-1": 312, "symmetry": "B2 (∥ b)", "relative_intensity": 0, "raman_active": true, "kinetic_energy": "O 74%, Ca 21%", "motion": "bends B₂O₅ groups"}, {"frequency_cm-1": 318, "symmetry": "B1 (∥ c)", "relative_intensity": 8, "raman_active": true, "kinetic_energy": "O 64%, Ca 32%"}, {"frequency_cm-1": 331, "symmetry": "A", "relative_intensity": null, "raman_active": true, "kinetic_energy": "O 74%, Ca 22%", "motion": "bends B₂O₅ groups"}, {"frequency_cm-1": 334, "symmetry": "B3 (∥ a)", "relative_intensity": 0, "raman_active": true, "kinetic_energy": "O 83%, Ca 15%", "motion": "bends B₂O₅ groups"}, {"frequency_cm-1": 345, "symmetry": "B1 (∥ c)", "relative_intensity": 0, "raman_active": true, "kinetic_energy": "O 61%, Ca 37%"}, {"frequency_cm-1": 374, "symmetry": "B3 (∥ a)", "relative_intensity": 0, "raman_active": true, "kinetic_energy": "Ca 56%, O 33%"}, {"frequency_cm-1": 376, "symmetry": "B2 (∥ b)", "relative_intensity": 0, "raman_active": true, "kinetic_energy": "O 49%, Ca 43%"}, {"frequency_cm-1": 447, "symmetry": "B2 (∥ b)", "relative_intensity": 0, "raman_active": true, "kinetic_energy": "O 84%", "motion": "bends B₂O₅ groups"}, {"frequency_cm-1": 451, "symmetry": "A", "relative_intensity": null, "raman_active": true, "kinetic_energy": "O 88%", "motion": "bends B₂O₅ groups"}, {"frequency_cm-1": 453, "symmetry": "B1 (∥ c)", "relative_intensity": 0, "raman_active": true, "kinetic_energy": "O 87%", "motion": "bends B₂O₅ groups"}, {"frequency_cm-1": 457, "symmetry": "B3 (∥ a)", "relative_intensity": 0, "raman_active": true, "kinetic_energy": "O 89%", "motion": "bends B₂O₅ groups"}, {"frequency_cm-1": 473, "symmetry": "B2 (∥ b)", "relative_intensity": 0, "raman_active": true, "kinetic_energy": "O 83%, B 15%", "motion": "bends B₂O₅ groups"}, {"frequency_cm-1": 478, "symmetry": "A", "relative_intensity": null, "raman_active": true, "kinetic_energy": "O 82%", "motion": "bends B₂O₅ groups"}, {"frequency_cm-1": 485, "symmetry": "B1 (∥ c)", "relative_intensity": 0, "raman_active": true, "kinetic_energy": "O 80%, B 18%", "motion": "bends B₂O₅ groups"}, {"frequency_cm-1": 490, "symmetry": "B3 (∥ a)", "relative_intensity": 0, "raman_active": true, "kinetic_energy": "O 80%, B 16%", "motion": "bends B₂O₅ groups"}, {"frequency_cm-1": 620, "symmetry": "B1 (∥ c)", "relative_intensity": 4, "raman_active": true, "kinetic_energy": "O 83%, B 17%", "motion": "bends B₂O₅ groups"}, {"frequency_cm-1": 622, "symmetry": "B2 (∥ b)", "relative_intensity": 2, "raman_active": true, "kinetic_energy": "O 83%, B 16%", "motion": "bends B₂O₅ groups"}, {"frequency_cm-1": 625, "symmetry": "A", "relative_intensity": null, "raman_active": true, "kinetic_energy": "O 83%, B 16%", "motion": "bends B₂O₅ groups"}, {"frequency_cm-1": 632, "symmetry": "B3 (∥ a)", "relative_intensity": 4, "raman_active": true, "kinetic_energy": "O 83%, B 16%", "motion": "bends B₂O₅ groups"}, {"frequency_cm-1": 668, "symmetry": "A", "relative_intensity": null, "raman_active": true, "kinetic_energy": "O 89%", "motion": "bends B₂O₅ groups"}, {"frequency_cm-1": 668, "symmetry": "B3 (∥ a)", "relative_intensity": 0, "raman_active": true, "kinetic_energy": "O 89%", "motion": "bends B₂O₅ groups"}, {"frequency_cm-1": 672, "symmetry": "B1 (∥ c)", "relative_intensity": 0, "raman_active": true, "kinetic_energy": "O 86%", "motion": "bends B₂O₅ groups"}, {"frequency_cm-1": 673, "symmetry": "B2 (∥ b)", "relative_intensity": 3, "raman_active": true, "kinetic_energy": "O 88%", "motion": "bends B₂O₅ groups"}, {"frequency_cm-1": 721, "symmetry": "B1 (∥ c)", "relative_intensity": 0, "raman_active": true, "kinetic_energy": "B 75%, O 25%", "motion": "bends B₂O₅ groups"}, {"frequency_cm-1": 721, "symmetry": "A", "relative_intensity": null, "raman_active": true, "kinetic_energy": "B 75%, O 25%", "motion": "bends B₂O₅ groups"}, {"frequency_cm-1": 721, "symmetry": "B2 (∥ b)", "relative_intensity": 0, "raman_active": true, "kinetic_energy": "B 75%, O 25%", "motion": "bends B₂O₅ groups"}, {"frequency_cm-1": 722, "symmetry": "B3 (∥ a)", "relative_intensity": 11, "raman_active": true, "kinetic_energy": "B 75%, O 25%", "motion": "bends B₂O₅ groups"}, {"frequency_cm-1": 728, "symmetry": "A", "relative_intensity": null, "raman_active": true, "kinetic_energy": "B 82%, O 17%", "motion": "bends B₂O₅ groups"}, {"frequency_cm-1": 729, "symmetry": "B2 (∥ b)", "relative_intensity": 0, "raman_active": true, "kinetic_energy": "B 82%, O 18%", "motion": "bends B₂O₅ groups"}, {"frequency_cm-1": 729, "symmetry": "B1 (∥ c)", "relative_intensity": 0, "raman_active": true, "kinetic_energy": "B 82%, O 18%", "motion": "bends B₂O₅ groups"}, {"frequency_cm-1": 730, "symmetry": "B3 (∥ a)", "relative_intensity": 5, "raman_active": true, "kinetic_energy": "B 80%, O 19%", "motion": "bends B₂O₅ groups"}, {"frequency_cm-1": 824, "symmetry": "A", "relative_intensity": null, "raman_active": true, "kinetic_energy": "O 85%, B 15%", "motion": "stretches B–O symmetrically"}, {"frequency_cm-1": 825, "symmetry": "B2 (∥ b)", "relative_intensity": 0, "raman_active": true, "kinetic_energy": "O 84%, B 16%", "motion": "stretches B–O symmetrically"}, {"frequency_cm-1": 827, "symmetry": "B3 (∥ a)", "relative_intensity": 0, "raman_active": true, "kinetic_energy": "O 84%, B 15%", "motion": "stretches B–O symmetrically"}, {"frequency_cm-1": 828, "symmetry": "B1 (∥ c)", "relative_intensity": 0, "raman_active": true, "kinetic_energy": "O 83%, B 16%", "motion": "stretches B–O symmetrically"}, {"frequency_cm-1": 1007, "symmetry": "A", "relative_intensity": null, "raman_active": true, "kinetic_energy": "O 97%", "motion": "stretches B–O"}, {"frequency_cm-1": 1007, "symmetry": "B2 (∥ b)", "relative_intensity": 1, "raman_active": true, "kinetic_energy": "O 97%", "motion": "stretches B–O"}, {"frequency_cm-1": 1008, "symmetry": "B1 (∥ c)", "relative_intensity": 1, "raman_active": true, "kinetic_energy": "O 97%", "motion": "stretches B–O"}, {"frequency_cm-1": 1009, "symmetry": "B3 (∥ a)", "relative_intensity": 0, "raman_active": true, "kinetic_energy": "O 97%", "motion": "stretches B–O"}, {"frequency_cm-1": 1161, "symmetry": "B1 (∥ c)", "relative_intensity": 35, "raman_active": true, "kinetic_energy": "B 60%, O 40%", "motion": "stretches B–O"}, {"frequency_cm-1": 1173, "symmetry": "A", "relative_intensity": null, "raman_active": true, "kinetic_energy": "B 61%, O 39%", "motion": "stretches B–O"}, {"frequency_cm-1": 1179, "symmetry": "B3 (∥ a)", "relative_intensity": 23, "raman_active": true, "kinetic_energy": "B 61%, O 38%", "motion": "stretches B–O"}, {"frequency_cm-1": 1180, "symmetry": "B2 (∥ b)", "relative_intensity": 73, "raman_active": true, "kinetic_energy": "B 62%, O 38%", "motion": "stretches B–O"}, {"frequency_cm-1": 1285, "symmetry": "B2 (∥ b)", "relative_intensity": 5, "raman_active": true, "kinetic_energy": "B 69%, O 31%", "motion": "stretches B–O symmetrically"}, {"frequency_cm-1": 1287, "symmetry": "B1 (∥ c)", "relative_intensity": 2, "raman_active": true, "kinetic_energy": "B 69%, O 31%", "motion": "stretches B–O symmetrically"}, {"frequency_cm-1": 1290, "symmetry": "A", "relative_intensity": null, "raman_active": true, "kinetic_energy": "B 70%, O 30%", "motion": "stretches B–O symmetrically"}, {"frequency_cm-1": 1291, "symmetry": "B3 (∥ a)", "relative_intensity": 0, "raman_active": true, "kinetic_energy": "B 70%, O 30%", "motion": "stretches B–O symmetrically"}, {"frequency_cm-1": 1346, "symmetry": "A", "relative_intensity": null, "raman_active": true, "kinetic_energy": "B 74%, O 26%", "motion": "stretches B–O antisymmetrically"}, {"frequency_cm-1": 1360, "symmetry": "B1 (∥ c)", "relative_intensity": 100, "raman_active": true, "kinetic_energy": "B 76%, O 24%", "motion": "stretches B–O antisymmetrically"}, {"frequency_cm-1": 1369, "symmetry": "B2 (∥ b)", "relative_intensity": 47, "raman_active": true, "kinetic_energy": "B 74%, O 26%", "motion": "stretches B–O antisymmetrically"}, {"frequency_cm-1": 1380, "symmetry": "B3 (∥ a)", "relative_intensity": 0, "raman_active": true, "kinetic_energy": "B 72%, O 28%", "motion": "stretches B–O antisymmetrically"}, {"frequency_cm-1": 1412, "symmetry": "B1 (∥ c)", "relative_intensity": 2, "raman_active": true, "kinetic_energy": "B 71%, O 29%", "motion": "stretches B–O antisymmetrically"}, {"frequency_cm-1": 1432, "symmetry": "A", "relative_intensity": null, "raman_active": true, "kinetic_energy": "B 73%, O 27%", "motion": "stretches B–O antisymmetrically"}, {"frequency_cm-1": 1448, "symmetry": "B3 (∥ a)", "relative_intensity": 0, "raman_active": true, "kinetic_energy": "B 73%, O 27%", "motion": "stretches B–O antisymmetrically"}, {"frequency_cm-1": 1471, "symmetry": "B2 (∥ b)", "relative_intensity": 3, "raman_active": true, "kinetic_energy": "B 70%, O 29%", "motion": "stretches B–O antisymmetrically"}]}, "ground_state": {"method": "r²SCAN", "program": "dft", "energy_above_hull_meV_per_atom": 0, "magnetic_order": "none"}, "notes_on_the_results": {"notes": ["The Born charges, as means over directions and each element's atoms, are 2.38 for Ca, 2.06 for B and −1.78 for O. A line's dipole needn't follow from the mean Born charges, since their principal values run from 0.65 to 2.98 for B and from −2.92 to −0.77 for O."]}, "run_times": {"this_property": ["r²SCAN DFPT Γ-point phonons, permittivity and Born charges with their ground state (36 atoms, 24 k-points, further k-points of its own for the field's response): 2.2 min on 16 vCPUs (AMD EPYC)."]}}